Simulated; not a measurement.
{"formula": "CaSiO3", "space_group": "P-1", "property": "relaxed structure and formation energy", "method": {"name": "r²SCAN", "program": "dft", "known_error": "On oxides and halides in our tests, it missed measured formation enthalpies by 0.07 eV per atom and volumes by 1% on average. Its competing phases and elements may have used one too. Put on one zero, their energies agreed within 0.13 meV per atom in nine of ten, but about one magnetic run in fifty ended in another state."}, "notes": ["A learned potential took the relaxation's first steps, and DFT finished it. No distortion of lower symmetry was looked for, except any that an order of spins or orbitals brings, so the crystal may be unstable against one.", "The hull is built from a list of measured and predicted phases of these elements, in the same method. Most of those were relaxed by a learned potential and then loosely by DFT, which in a few left the potential's cell as it was.", "A label such as Ca1 counts that element's sites, in the structure's order.", "The formation energy is relative to fcc Ca, diamond Si and O₂ molecules.", "A real form can lie above another if it is made at high pressure or temperature. DFT can also misrank two forms, as r²SCAN puts rutile above anatase, and hcp Co above bcc.", "The gap in r²SCAN is typically 20 to 30% too narrow, by our tests."], "structure": {"cell": {"a": 6.654, "b": 6.696, "c": 9.274, "alpha": 69.76, "beta": 83.46, "gamma": 75.98}, "sites": [["Ca", "2i", 0.074, 0.4217, 0.3353], ["Ca", "2i", 0.2378, 0.2553, 0.0006], ["Ca", "2i", 0.4098, 0.768, 0.3525], ["Si", "2i", 0.0432, 0.0218, 0.6986], ["Si", "2i", 0.2704, 0.7737, 0.9844], ["Si", "2i", 0.3929, 0.6609, 0.7063], ["O", "2i", 0.0428, 0.7306, 0.4037], ["O", "2i", 0.1282, 0.6002, 0.0602], ["O", "2i", 0.1367, 0.0044, 0.8627], ["O", "2i", 0.1394, 0.1107, 0.2641], ["O", "2i", 0.2454, 0.9011, 0.6133], ["O", "2i", 0.2677, 0.471, 0.7432], ["O", "2i", 0.3858, 0.8434, 0.0947], ["O", "2i", 0.4124, 0.3836, 0.4058], ["O", "2i", 0.4537, 0.6899, 0.8648]], "relaxed_in": "r²SCAN", "before_relaxation": {"source": "a measured one from the Crystallography Open Database", "space_group": "P-1", "cell": {"a": 6.65, "b": 6.697, "c": 9.299, "alpha": 69.58, "beta": 83.46, "gamma": 76.23}, "sites": [["Ca", "2i", 0.0744, 0.4209, 0.3357], ["Ca", "2i", 0.2373, 0.2561, 0.0007], ["Ca", "2i", 0.415, 0.7709, 0.3513], ["Si", "2i", 0.0427, 0.0231, 0.6984], ["Si", "2i", 0.2705, 0.7742, 0.9842], ["Si", "2i", 0.393, 0.6626, 0.7057], ["O", "2i", 0.0423, 0.7296, 0.4035], ["O", "2i", 0.1279, 0.5998, 0.0603], ["O", "2i", 0.1369, 0.0044, 0.8627], ["O", "2i", 0.1402, 0.1104, 0.2645], ["O", "2i", 0.2448, 0.9024, 0.6144], ["O", "2i", 0.268, 0.4718, 0.7429], ["O", "2i", 0.387, 0.8428, 0.094], ["O", "2i", 0.4134, 0.3796, 0.4068], ["O", "2i", 0.4532, 0.6917, 0.8641]]}}, "values": {"formation_energy_eV_per_atom": -3.262, "energy_above_hull_meV_per_atom": 14, "cohesive_energy_eV_per_atom": 6.32, "band_gap_eV": 5.55, "gap_is_direct": true, "least_direct_gap_eV": 5.55, "density_g_per_cm3": 3.08, "volume_Å3_per_atom": 12.53, "magnetic_order": "none", "dimensions_of_bonding": 3, "is_polar": false, "nearest_neighbours_Å": {"Si–O": 1.59, "Ca–O": 2.28}, "neighbours": {"Ca1": "6 O at 2.32 to 2.44 Å [CaO₆ octahedron, angles 78 to 99°; 1 more O at 3.27 Å]", "Ca2": "8 O at 2.34 to 2.68 Å [2 more O at 3.27 to 3.35 Å]", "Ca3": "7 O at 2.28 to 2.87 Å", "Si1, Si2 and Si3": "4 O at 1.59 to 1.68 Å [SiO₄ tetrahedron, angles 101 to 119°]", "O1, O2, O4, O6 and O8": "1 Si at 1.60 to 1.61 Å and 3 Ca at 2.32 to 2.61 Å", "O3, O5 and O9": "2 Si at 1.65 to 1.68 Å (122 to 124° apart) and 1 Ca at 2.67 to 2.87 Å", "O7": "1 Si at 1.59 Å and 3 Ca (1 at 2.28, 1 at 2.56 and 1 at 2.57 Å)"}, "shortest_distances_of_other_pairs_Å": {"Si–Si": 2.91, "Ca–Si": 3.02, "Ca–Ca": 3.53}, "lowest_mixture_of_other_formulas": [{"formula": "Ca3Si2O7", "space_group": "Ima2", "share_of_atoms": 0.8, "formation_energy_eV_per_atom": -3.306, "structure_is_from": "the Materials Project"}, {"formula": "SiO2", "space_group": "P3_221", "share_of_atoms": 0.2, "formation_energy_eV_per_atom": -3.021, "structure_is_from": "the Materials Project"}], "energy_above_that_mixture_meV_per_atom": -13}, "measured": ["Measured at an unlisted temperature: a = 6.650 Å, b = 6.697 Å, c = 9.299 Å, α = 69.58°, β = 83.46° and γ = 76.23° (American Mineralogist 106, 38, 2021; COD 9017871). The relaxed volume is 0.2% smaller. In the measured cell, the relaxed fractional coordinates put every atom within 0.05 Å of its measured place.", "Measured: density 2.9 g/cm³ (wollastonite 1A, X-ray density).", "Measured: density 2.9 g/cm³ (wollastonite, specific gravity).", "Measured: density 2.8 g/cm³ (wollastonite, specific gravity of mineral).", "Measured: formation enthalpy -1628.4 kJ/mol (α (cyclowollastonite), 298.15 K).", "Measured: formation enthalpy -1567.3 kJ/mol (wollastonite, 298 K).", "Measured: volume 12.56 Å³/atom (diffraction).", "Measured: volume 13.23 Å³/atom (diffraction).", "Measured: volume 13.36 Å³/atom (diffraction)."], "notes_on_the_results": {"notes": ["Through its 6 O, Ca1 shares edges with 4 Ca, and corners with 4 Ca (Ca–O–Ca 119 to 135°) and 6 Si. Through its 8 O, Ca2 shares edges with 6 Ca and 2 Si, and corners with 6 Si. Through its 7 O, Ca3 shares edges with 4 Ca and 3 Si, and corners with 4 Ca and 2 Si. Through its 4 O, Si1 shares an edge with 1 Ca, and corners with 6 Ca and 2 Si (Si–O–Si 122 to 124°). Through their 4 O, Si2 and Si3 each share edges with 2 Ca, and corners with 4 Ca and 2 Si (Si–O–Si 122 to 124°).", "The crystal lies 14 meV per atom above another structure of this formula, a measured one (COD 9005777) in space group P-1 too but with its atoms arranged differently. That structure has a formation energy of −3.277 eV per atom and 13.2 Å³ per atom, and is listed with 30 atoms in its primitive cell. On its own mesh of k-points, that structure's gap is 5.6 eV in r²SCAN.", "The relaxed crystal is itself among the listed phases, one from the Materials Project, and the Materials Project or the COD lists a sample in its space group.", "No moments survive from a start with parallel spins.", "The band gap is direct, at Γ."]}, "run_times": {"relaxation_and_ground_state": ["The learned potential PET-MAD, first guess at the structure, which DFT may not use (30 atoms): 17 s on 4 vCPUs (AMD EPYC).", "r²SCAN single point, 2 runs (30 atoms): 14 s (120 k-points) and 31 s (32 k-points, spin-polarised) on 16 vCPUs.", "r²SCAN relaxation (30 atoms, 32 k-points, 5 steps): 8 s on 16 vCPUs (AMD EPYC).", "r²SCAN single point with band energies, 2 runs (30 atoms, 32 k-points): 6 s (bands at 15 k-points) and 13 s (bands at 104 k-points) on 16 vCPUs (AMD EPYC).", "Together these used 20 vCPU-minutes."]}}